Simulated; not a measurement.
{"formula": "ZnGa2S4", "space_group": "I-4", "property": "point defect", "of": {"defect": "Li on Zn's site"}, "method": {"name": "r²SCAN supercell at one k-point, searched from several starting structures in PBEsol, corrected for its size, and set against HSE06's band edges", "program": "VASP 6.6.1, with our DFT code for the band edges and the permittivity, and pydefect 0.10.1 for the correction", "known_error": "Twenty-four acceptors' levels were 0.26 eV from measured ones on average, and mostly too deep, and localised holes were up to 0.8 eV too deep; formation energies were 0.5 eV off for Schottky and Frenkel pairs, nearly all in halides, and a like calculation of neutral oxygen vacancies was 0.8 eV off."}, "notes": ["Charges from +3 to −1 were calculated, in a supercell of 56 atoms whose images lie 10.6 Å apart. There, at one mean-value k-point, away from Γ, VASP relaxed 19 defect structures with PBEsol, and then, with r²SCAN, the best at each charge that the defect held. A relaxation stops, often at its first step in the second functional, once it is predicted to gain under 4 meV more in the first or 8 meV in the second, and that gain is counted. One that runs out of steps may have up to 50 meV left. The size correction (after Kumagai and Oba) uses a static permittivity of 8.4 to 8.9 by axis.", "The remaining notes are on the crystal's structure and ground state.", "The gap in r²SCAN is typically 20 to 30% too narrow, by our tests."], "caution": "Some of these results are doubtful; see the notes after them.", "structure": {"cell": {"a": 5.311, "c": 10.399}, "sites": [["Zn", "2a", 0, 0, 0], ["Ga", "2b", 0, 0, 0.5], ["Ga", "2c", 0, 0.5, 0.25], ["S", "8g", 0.241, 0.2503, 0.6301]], "relaxed_in": "r²SCAN", "starting_structure": "a calculated one from the Materials Project"}, "values": {"host_band_gap_eV": 3.54, "stable_charges": [0, -1], "further_charges_may_be_stable": true, "transition_levels": [{"charges": "0/-1", "above_valence_band_eV": 0.65, "below_conduction_band_eV": 2.89, "kind": "hole localised at the defect"}], "formation_energy_with_fermi_level_at_valence_band_top_eV": {"+3": 1.88, "+1": 2.04, "0": 1.23, "-1": 1.88}, "formation_energy_with_fermi_level_in_mid_gap_eV": 0.11, "growth_for_these_energies": {"favours_the_defect": "most", "chemical_potentials_from_elements_at_0_K_eV": {"Li": -2.74, "Zn": -2.17}, "in_equilibrium_with": ["elemental S", "solid Ga₂S₃ from the Materials Project", "solid LiGaS₂ from the Materials Project"]}, "unpaired_electrons": {"0": 1, "-1": 0}, "capture_of_a_carrier": {"charge_before": 0, "captures": "electron", "zero_phonon_line_eV": 2.89, "relaxation_energy_eV": 0.59, "mean_phonon_energy_meV": 27, "huang_rhys_factor": 21.5, "classical_barrier_to_nonradiative_capture_eV": 2.25, "emission_peak_if_radiative_eV": 2.3, "emission_width_at_300_K_eV": 0.43}}, "ground_state": {"method": "r²SCAN", "program": "our DFT code", "energy_above_hull_meV_per_atom": 0, "magnetic_order": "none"}, "notes_on_the_results": {"notes": ["Aligned by the mean electrostatic potential, HSE06's valence-band top lies 0.41 eV below r²SCAN's, and its conduction-band bottom 0.20 eV above r²SCAN's, whose gap is 2.93 eV with the supercell's settings. Unless it is said below, a deep level stays put while those edges move, so its depth changes by that edge's shift.", "At the level (0/−1) the hole is localised on a pair of S that were 3.84 Å apart. Its energy is taken from the orbital that it empties, in the distorted cell with that orbital filled, since r²SCAN would spread it out, and moves with the valence-band top from r²SCAN to HSE06. It isn't known whether the defect can turn positive, since no starting structure put a second hole into the first one's distortion.", "At a charge of −1, it has 4 S at 2.38 to 2.42 Å, where Zn had 4 S at 2.34 Å. At a charge of 0 the defect has the localised hole. It is shared by two S, which close from 3.84 to 3.45 Å and hold 55% and 23% of its orbital.", "At a charge of +3 it or the atoms near it can rearrange, but the best such structure that was found misses being stable by 0.64 eV where it comes nearest: it has 3 S at 2.29 to 2.41 Å, where Zn had 4 S at 2.34 Å (of which 1 S is now 3.20 Å away), and lies 1.1 Å off the site, and one S atom has moved 1.5 Å off its site, and two S have formed a bond of 2.09 Å.", "At a charge of 0 the defect can capture an electron from the conduction-band bottom, which frees 2.89 eV. The atoms then move, by 3.2 amu^½ Å in mass-weighted distance, and give 0.59 eV to phonons, so the emission peaks at 2.30 eV. Of that relaxation, 0.13 eV is the correction for the cell's size, mostly for the ions' polarisation beyond it. The motion and its forces are only those within the cell. By the forces that set off that motion, the phonons' mean energy is 27 meV, and so the Huang–Rhys factor is 21. That makes the band 0.30 eV wide at half its height in the cold, and 0.43 eV at 300 K. The two states' parabolas cross 2.3 eV up, which is the classical barrier to capture without light. Any error in HSE06's gap passes into these energies. Stiff modes rule the phonons' mean energy, so the Huang–Rhys factor is a lower bound. In our tests in GaN, this method's emission peaks were 0.15 to 0.9 eV too low.", "With the Fermi level less than 1.66 eV below the conduction-band bottom its energy is below zero, so it would form until it had pushed the Fermi level back.", "Only the nearest neighbours are listed, so longer bonds may be left out. HSE06 often makes so wide a gap too narrow, by a few tenths of an eV or, in the widest, by over 2 eV, so levels may lie further from one edge or both than is given, and one just inside the true gap may be missed. The edges' error also passes into the formation energies of charged states, and of those with a shallow or localised carrier."]}, "run_times": {"this_property": ["Our DFT code, r²SCAN single point (7 atoms, 75 k-points): 6 s on 4 vCPUs (AMD EPYC).", "Our DFT code, HSE06 single point with band energies (7 atoms, 75 k-points, bands at 3 k-points): 35 s on 16 vCPUs (AMD EPYC).", "Our DFT code, r²SCAN single point with band energies (7 atoms, 128 k-points, bands at 4 k-points): 7 s on 4 vCPUs (AMD EPYC).", "Our DFT code, r²SCAN DFPT Γ-point phonons, permittivity and Born charges with their ground state (7 atoms, 5×5×5 k-mesh, further k-points of its own for the field's response): 15 s on 16 vCPUs (AMD EPYC).", "pydefect, finite-size charge corrections, 27 runs: 2 to 4 s each on 4 vCPUs, summing to 74 s.", "Its runs, timed or not, include those on the perfect crystal, and any on an element, but not those behind its hull of competing phases."]}}